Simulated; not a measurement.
{"case": "Sb in place of Si at the interface of Y₃Si₅(0001) on Si(111)", "method": "The results below are calculated by density functional theory, and not measured. Each follows the name of its functional. The learned potential PET-MAD relaxed 162 starting structures. From its lowest, undistorted sites and displacements of the best, r²SCAN in our DFT code (PAW, 500 eV, Gaussian smearing of 0.1 eV) relaxed 18 to 0.02 eV/Å on a shifted 3×2 k-mesh, and gave the listed sites' values on 6×4. The slab has a dipole correction. Its two ends are held, at the distance that PET-MAD's relaxation or else the clean cell gave, unless r²SCAN's stress across it was over 0.3 GPa and so reset that. HSE06, also in our DFT code, ran on the whole cell at r²SCAN's structures. Its value is its difference from r²SCAN on 4×3, added to r²SCAN's. Taking that on 3×2 instead moves the energies and shifts that are given by up to 0.03 eV. For 4 of HSE06's sites our DFT code warned that a state with a gap or unpaired electrons might lie lower, which wasn't pursued. Band edges are the bulk crystal's in the same functional, placed in the cell by the potential at its atoms. For the lower density, only each region's lowest site, and any undistorted rival of a distorted one, were relaxed again by r²SCAN in a wider cell, with spin where they had it and values on 3×3. The meshes leave a change of under about 0.03 eV between the densities unresolved. A site has spin only where a moment is given. Nothing has spin–orbit coupling.", "check_against_measurements": "This method failed its check against measurements: r²SCAN missed 14 segregation and partition energies at silicides and germanides by 0.46 eV (root mean square), against 0.28 eV for guessing zero, though nearly all of those rest on one study each and about half weren't at equilibrium. Its shifts at the lowest site missed 22 measured changes in the effective barrier, mostly at unknown densities of dopant, by 0.26 eV, against 0.29 eV for guessing no change, and had the right sign for only 11 of the 15 that were 0.1 eV or more. No measurement tested the segregation energy from the semiconductor's interior, which site is lowest, the barriers themselves, or any value in HSE06 or at the lower density.", "numerical_checks": "In 24 cases at contacts, r²SCAN single points in VASP came within 0.08 eV of our DFT code's for one segregation energy each and any shift, and a finer k-mesh moved those by up to 0.04 eV. A longer search found no lower site for that energy but for a form of Se in Si that only a dense sheet can take. A slab thinner by a fifth moved four dopants' energies at one contact by up to 0.07 eV from the semiconductor's interior and 0.13 eV from the metal's.", "limits": "This is one ordered interface at 0 K, with one dopant atom in each cell. It has no steps, dislocations, vacancies, clusters or second phases, which can dominate a real sample, and nothing tests whether so much of the dopant would dissolve.", "interface": "Calculated figures here are r²SCAN's, unless another method is named. Y₃Si₅ (AlB₂ type with ordered vacancies, space group P-62m, with a = 6.64 and c = 4.16 Å before straining) is laid with its (0001) face on Si(111), and its [−1 0 1 0] direction along the semiconductor's [1 0 −1]. The semiconductor has r²SCAN's own lattice, and the contact is strained to fit it, by +0.4% both along that direction and across it. This orientation was picked because it fits a small cell, and needn't be the one in which a real film grows. The Si ends in a plane of 6 Si. The next plane has 6 Y, and the one over it 10 Si. The bonds from the semiconductor to the contact, up to 1.2 times the sum of the covalent radii, are 24 Si–Y of 3.02 to 3.09 Å. The slab has 29 Å of the semiconductor under 14 Å of the contact. The contact's far face is held on the strained crystal's sites, and is bare. Hydrogen closes every bond of the semiconductor's far face. The learned potential PET-MAD searched over where each crystal ends and how the two lie, with single atoms of Y and Si added or removed, and r²SCAN relaxed 4 of its lowest structures. The lowest of those was taken. Short anneals with that potential then found no lower arrangement of the same atoms. The search may have missed a lower structure, and kept only abrupt ones, so any mixing or further reaction of the two crystals is left out. The structure wasn't compared with a measured one.", "definitions": "The segregation energy is that of the cell with Sb on the lowest site found at the interface, less that with it on the lowest found in one side's interior, both in place of Si. It is negative where the dopant prefers the interface, which reaches from about 4.5 Å under the boundary to 4.1 Å over it. The boundary is the height at which Si, below, meets Y₃Si₅. The energies in sites count from that lowest site at the interface. Every cell is neutral and has one dopant, so in an interior too the dopants form a sheet. Its carriers can pass to the other side, 1 to 2 nm away, so that reference isn't a bulk crystal's at a set Fermi level. The shift is the doped cell's barrier for electrons less the clean cell's, from the electrostatic potential at the deep atoms of each side, so that it includes any band bending in the first 1 to 2 nm. The barrier for holes changes by as much the other way. A barrier lies between the Fermi level and a band edge of bulk Si, and is negative where the Fermi level is in that band. Sb was also tried in place of Y or as an interstitial, with DFT only where the potential put that near the lowest. Sites that replace different atoms are compared at the chemical potentials that the crystals Si and Y₃Si₅ set.", "warnings": ["Some of these results are doubtful; see the notes after them."], "dopant_density_in_1e14_per_cm2": 1.3, "segregation_energy_eV": {"from the interior of Si": {"r2SCAN": -0.72, "HSE06": -0.79}, "from the interior of Y₃Si₅": {"r2SCAN": 0.54, "HSE06": 0.57}}, "electron_barrier_shift_eV": {"r2SCAN": -0.07, "HSE06": -0.13}, "lowest_site_at_the_interface": {"relaxed_in": "r2SCAN", "place": "the first atomic layer of Si", "sort": "in place of Si", "height_over_the_boundary_A": -1.1, "neighbours": "3 Si at 2.60 to 2.62 Å and 3 Y at 3.17 to 3.18 Å", "replaces_atom": 106}, "partition_energy_eV": {"inside Y₃Si₅ less inside Si": {"r2SCAN": -1.26, "HSE06": -1.37}}, "barriers_eV": {"r2SCAN": {"clean": {"for electrons": 0.1, "for holes": 0.68}, "doped": {"for electrons": 0.03, "for holes": 0.75}}, "HSE06": {"clean": {"for electrons": 0.19, "for holes": 0.96}, "doped": {"for electrons": 0.06, "for holes": 1.09}}}, "at_a_lower_density_in_r2SCAN": {"dopant_density_in_1e14_per_cm2": 0.65, "segregation_energy_eV": {"from the interior of Si": -0.69, "from the interior of Y₃Si₅": 0.29}, "electron_barrier_shift_eV": -0.05, "neighbours_at_the_interface": "3 Si at 2.60 to 2.62 Å and 3 Y at 3.16 to 3.18 Å"}, "sites": [{"relaxed_in": "r2SCAN", "place": "the interior of Si", "sort": "in place of Si", "height_over_the_boundary_A": -14.5, "neighbours": "4 Si at 2.56 to 2.57 Å", "replaces_atom": 52, "counts_as_the_interface": false, "energy_eV": {"r2SCAN": 0.72, "HSE06": 0.79}, "raises_the_upper_ends_levels_against_the_lowers_by_eV": {"r2SCAN": 0.14}}, {"relaxed_in": "r2SCAN", "place": "the sixth atomic layer of Si", "sort": "in place of Si", "height_over_the_boundary_A": -8.2, "neighbours": "4 Si at 2.56 to 2.57 Å", "replaces_atom": 56, "counts_as_the_interface": false, "energy_eV": {"r2SCAN": 0.7}}, {"relaxed_in": "r2SCAN", "place": "the third atomic layer of Si", "sort": "in place of Si", "height_over_the_boundary_A": -4.3, "neighbours": "4 Si at 2.54 to 2.56 Å", "replaces_atom": 104, "counts_as_the_interface": true, "energy_eV": {"r2SCAN": 0.69, "HSE06": 0.72}, "electron_barrier_shift_eV": {"r2SCAN": -0.09, "HSE06": -0.17}}, {"relaxed_in": "r2SCAN", "place": "the second atomic layer of Si", "sort": "in place of Si", "height_over_the_boundary_A": -2.0, "neighbours": "4 Si at 2.55 to 2.63 Å and 1 Y at 3.16 Å", "replaces_atom": 105, "counts_as_the_interface": true, "energy_eV": {"r2SCAN": 0.52}, "electron_barrier_shift_eV": {"r2SCAN": -0.08}}, {"relaxed_in": "r2SCAN", "place": "the first atomic layer of Si", "sort": "in place of Si", "height_over_the_boundary_A": -1.1, "neighbours": "3 Si at 2.60 to 2.62 Å and 3 Y at 3.17 to 3.18 Å", "replaces_atom": 106, "counts_as_the_interface": true, "energy_eV": {"r2SCAN": 0.0, "HSE06": 0.0}, "electron_barrier_shift_eV": {"r2SCAN": -0.07, "HSE06": -0.13}}, {"relaxed_in": "r2SCAN", "place": "the interface", "sort": "as an interstitial", "height_over_the_boundary_A": -1.1, "neighbours": "3 Si at 2.60 to 2.61 Å and 3 Y at 3.18 to 3.23 Å", "largest_move_of_another_atom_A": 4.4, "counts_as_the_interface": true, "energy_eV": {"r2SCAN": 0.24}, "electron_barrier_shift_eV": {"r2SCAN": -0.13}}, {"relaxed_in": "r2SCAN", "place": "the second atomic layer of Y₃Si₅", "sort": "in place of Si", "height_over_the_boundary_A": 3.1, "neighbours": "4 Si at 2.72 to 3.07 Å and 6 Y at 2.97 to 3.59 Å", "replaces_atom": 118, "moved_off_that_site_A": 0.4, "counts_as_the_interface": true, "energy_eV": {"r2SCAN": 0.1, "HSE06": 0.08}, "electron_barrier_shift_eV": {"r2SCAN": -0.02, "HSE06": -0.03}}, {"relaxed_in": "r2SCAN", "place": "the interior of Y₃Si₅", "sort": "in place of Si", "height_over_the_boundary_A": 7.2, "neighbours": "4 Si at 2.71 to 3.07 Å and 6 Y at 3.01 to 3.51 Å", "replaces_atom": 149, "counts_as_the_interface": false, "energy_eV": {"r2SCAN": 0.15}}, {"relaxed_in": "r2SCAN", "place": "the interior of Y₃Si₅", "sort": "in place of Si", "height_over_the_boundary_A": 7.2, "neighbours": "1 Si at 2.57 Å and 6 Y at 2.98 to 3.16 Å", "replaces_atom": 152, "largest_move_of_another_atom_A": 1.6, "counts_as_the_interface": false, "energy_eV": {"r2SCAN": -0.54, "HSE06": -0.57}}], "change_in_an_electrons_potential_energy": {"about": "In r²SCAN, with the dopant on that lowest site: the median over the other atoms in slices of 4 Å, against the deep atoms of Si.", "height_over_the_boundary_A": [-30, -27, -22, -17, -14, -10, -6, -2, 2, 6, 11, 15], "eV": [0.0, 0.0, 0.0, 0.0, -0.01, -0.03, -0.06, -0.02, 0.07, 0.08, 0.07, 0.07]}, "structures": {"about": "Cartesian positions in Å, both relaxed in r²SCAN. The doped one has the lowest site at the interface, and began from PET-MAD's relaxed structure. Atoms count from 1.", "cell": [[0.0, 6.6678, 0.0], [-11.5489, 0.0, 0.0], [0.0, 0.0, 60.2262]], "boundary_z": 38.19, "held_atoms": [1, 2, 8, 9, 15, 16, 22, 23, 29, 30, 36, 37, 43, 44, 45, 46, 47, 48, 162, 163, 164, 165, 166, 167, 168, 169, 183, 184, 185, 186, 187, 188, 189, 190], "clean": ["Si -1.926 3.339 7.995", "Si -0.001 4.450 8.755", "Si 0.000 4.450 11.110", "Si -9.624 5.561 11.897", "Si -9.623 5.561 14.254", "Si -7.699 0.004 15.040", "Si -7.698 0.004 17.397", "Si -3.851 0.005 7.995", "Si -1.926 1.116 8.755", "Si -1.925 1.116 11.110", "Si 0.000 2.227 11.897", "Si 0.001 2.227 14.254", "Si -9.623 3.338 15.040", "Si -9.623 3.338 17.397", "Si -9.625 3.339 7.995", "Si -7.700 4.450 8.755", "Si -7.699 4.450 11.110", "Si -5.774 5.561 11.897", "Si -5.774 5.561 14.254", "Si -3.849 0.004 15.040", "Si -3.848 0.004 17.397", "Si -0.001 0.005 7.995", "Si -9.625 1.116 8.755", "Si -9.624 1.116 11.110", "Si -7.699 2.227 11.897", "Si -7.699 2.227 14.254", "Si -5.774 3.338 15.040", "Si -5.773 3.338 17.397", "Si -5.775 3.339 7.995", "Si -3.850 4.450 8.755", "Si -3.850 4.450 11.110", "Si -1.925 5.561 11.897", "Si -1.924 5.561 14.254", "Si 0.001 0.004 15.040", "Si 0.001 0.004 17.397", "Si -7.700 0.005 7.995", "Si -5.776 1.116 8.755", "Si -5.775 1.116 11.110", "Si -3.850 2.227 11.897", "Si -3.849 2.227 14.254", "Si -1.924 3.338 15.040", "Si -1.923 3.338 17.397", "H -1.925 3.338 6.500", "H -3.851 0.006 6.500", "H -9.625 3.338 6.500", "H -0.001 0.005 6.500", "H -5.775 3.339 6.500", "H -7.701 0.005 6.500", "Si -5.773 1.115 18.184", "Si -5.772 1.115 20.541", "Si -3.848 2.226 21.327", "Si -3.847 2.226 23.685", "Si -1.922 3.337 24.471", "Si -1.921 3.337 26.828", "Si 0.004 4.448 27.614", "Si -11.545 4.448 29.972", "Si -9.620 5.558 30.758", "Si -7.698 4.449 18.184", "Si -7.697 4.449 20.541", "Si -5.772 5.560 21.327", "Si -5.772 5.560 23.685", "Si -3.847 0.003 24.471", "Si -3.846 0.003 26.829", "Si -1.921 1.114 27.614", "Si -1.921 1.114 29.972", "Si 0.004 2.225 30.758", "Si -1.923 1.115 18.184", "Si -1.923 1.115 20.541", "Si 0.002 2.226 21.327", "Si 0.003 2.226 23.685", "Si -9.621 3.337 24.471", "Si -9.621 3.337 26.829", "Si -7.696 4.448 27.614", "Si -7.695 4.448 29.972", "Si -5.770 5.558 30.758", "Si -3.848 4.449 18.184", "Si -3.848 4.449 20.541", "Si -1.923 5.560 21.327", "Si -1.922 5.560 23.685", "Si 0.003 0.003 24.471", "Si 0.003 0.003 26.829", "Si -9.621 1.114 27.614", "Si -9.620 1.114 29.972", "Si -7.695 2.225 30.756", "Si -9.623 1.115 18.184", "Si -9.622 1.115 20.541", "Si -7.697 2.226 21.327", "Si -7.697 2.226 23.685", "Si -5.772 3.337 24.471", "Si -5.771 3.337 26.829", "Si -3.846 4.448 27.614", "Si -3.846 4.447 29.972", "Si -1.921 5.559 30.756", "Si 0.001 4.449 18.184", "Si 0.002 4.449 20.541", "Si -9.622 5.560 21.327", "Si -9.621 5.560 23.685", "Si -7.696 0.003 24.471", "Si -7.696 0.003 26.828", "Si -5.771 1.114 27.614", "Si -5.770 1.114 29.972", "Si -3.846 2.225 30.758", "Si -5.770 5.557 33.117", "Si -3.844 6.668 33.892", "Si -3.843 6.671 36.235", "Si -1.920 1.111 37.129", "Si -1.920 5.558 33.113", "Si 0.004 6.668 33.892", "Si -11.545 6.671 36.235", "Si -9.614 1.116 37.134", "Si -3.845 2.224 33.117", "Si -1.920 3.336 33.891", "Si -1.920 3.338 36.233", "Si 0.000 4.450 37.134", "Y -11.506 0.024 39.259", "Y -3.881 0.023 39.259", "Y -1.919 3.292 39.259", "Si -9.343 1.272 41.312", "Si -6.043 1.271 41.312", "Si -1.919 0.796 41.310", "Si -3.844 2.220 41.227", "Si -11.543 2.221 41.227", "Y -11.438 0.060 43.353", "Y -3.948 0.059 43.353", "Y -1.919 3.213 43.356", "Si -11.544 2.224 33.117", "Si -9.618 3.334 33.892", "Si -9.618 3.337 36.235", "Si -7.694 4.445 37.129", "Si -7.695 2.224 33.113", "Si -5.771 3.334 33.892", "Si -5.770 3.337 36.235", "Si -3.839 4.450 37.134", "Si -9.620 5.557 33.117", "Si -7.695 0.002 33.891", "Si -7.694 0.004 36.233", "Si -5.774 1.116 37.134", "Y -5.732 3.357 39.259", "Y -9.656 3.358 39.259", "Y -7.694 6.626 39.259", "Si -3.569 4.605 41.312", "Si -0.269 4.606 41.312", "Si -7.694 4.129 41.310", "Si -9.618 5.555 41.227", "Si -5.769 5.554 41.227", "Y -5.664 3.393 43.353", "Y -9.723 3.394 43.353", "Y -7.693 6.547 43.356", "Si -3.569 4.603 45.432", "Si -0.268 4.604 45.432", "Si -7.693 4.135 45.438", "Si -9.620 5.554 45.422", "Si -5.766 5.553 45.422", "Y -5.667 3.388 47.500", "Y -9.718 3.389 47.500", "Y -7.692 6.550 47.497", "Si -3.565 4.604 49.577", "Si -0.271 4.605 49.577", "Si -7.692 4.119 49.581", "Si -9.618 5.551 49.599", "Si -5.767 5.551 49.599", "Y -5.673 3.384 51.653", "Y -9.710 3.384 51.653", "Y -7.692 6.556 51.653", "Si -3.569 4.599 53.726", "Si -0.265 4.599 53.726", "Si -7.692 4.126 53.726", "Si -9.617 5.553 53.726", "Si -5.767 5.553 53.726", "Si -9.343 1.270 45.432", "Si -6.042 1.269 45.432", "Si -1.918 0.801 45.438", "Si -3.845 2.219 45.422", "Si -11.540 2.220 45.422", "Y -11.441 0.055 47.500", "Y -3.944 0.055 47.500", "Y -1.918 3.217 47.497", "Si -9.339 1.271 49.577", "Si -6.045 1.270 49.577", "Si -1.917 0.785 49.581", "Si -3.843 2.217 49.599", "Si -11.541 2.217 49.599", "Y -11.447 0.050 51.653", "Y -3.936 0.050 51.653", "Y -1.917 3.222 51.653", "Si -9.344 1.265 53.726", "Si -6.040 1.265 53.726", "Si -1.917 0.792 53.726", "Si -3.842 2.219 53.726", "Si -11.541 2.219 53.726"], "doped": ["Si -1.926 3.339 7.931", "Si -0.001 4.450 8.690", "Si 0.000 4.450 11.046", "Si -9.624 5.561 11.833", "Si -9.624 5.561 14.190", "Si -7.699 0.005 14.977", "Si -7.698 0.005 17.335", "Si -3.851 0.005 7.931", "Si -1.926 1.116 8.691", "Si -1.925 1.116 11.046", "Si 0.000 2.227 11.833", "Si 0.000 2.228 14.191", "Si -9.624 3.338 14.977", "Si -9.623 3.339 17.335", "Si -9.625 3.339 7.931", "Si -7.700 4.450 8.690", "Si -7.699 4.450 11.045", "Si -5.775 5.561 11.833", "Si -5.774 5.561 14.190", "Si -3.849 0.005 14.977", "Si -3.849 0.005 17.335", "Si -0.001 0.005 7.931", "Si -9.625 1.116 8.691", "Si -9.624 1.116 11.046", "Si -7.699 2.227 11.833", "Si -7.699 2.228 14.191", "Si -5.774 3.339 14.977", "Si -5.774 3.339 17.335", "Si -5.775 3.339 7.930", "Si -3.850 4.450 8.690", "Si -3.850 4.450 11.046", "Si -1.925 5.561 11.833", "Si -1.925 5.561 14.190", "Si 0.000 0.005 14.977", "Si 0.001 0.005 17.335", "Si -7.700 0.005 7.931", "Si -5.776 1.116 8.690", "Si -5.775 1.116 11.046", "Si -3.850 2.227 11.833", "Si -3.849 2.228 14.191", "Si -1.925 3.339 14.977", "Si -1.924 3.339 17.335", "H -1.925 3.338 6.436", "H -3.851 0.006 6.436", "H -9.625 3.338 6.436", "H -0.001 0.005 6.436", "H -5.775 3.339 6.435", "H -7.701 0.005 6.436", "Si -5.773 1.116 18.121", "Si -5.773 1.116 20.479", "Si -3.848 2.227 21.266", "Si -3.847 2.227 23.623", "Si -1.923 3.339 24.410", "Si -1.922 3.340 26.767", "Si 0.003 4.449 27.555", "Si -11.544 4.450 29.913", "Si -9.615 5.556 30.693", "Si -7.698 4.450 18.122", "Si -7.698 4.450 20.480", "Si -5.773 5.561 21.267", "Si -5.772 5.561 23.625", "Si -3.847 0.005 24.412", "Si -3.847 0.005 26.771", "Si -1.922 1.119 27.556", "Si -1.922 1.123 29.914", "Si 0.004 2.228 30.706", "Si -1.924 1.116 18.121", "Si -1.923 1.116 20.479", "Si 0.001 2.227 21.266", "Si 0.002 2.227 23.623", "Si -9.623 3.337 24.409", "Si -9.622 3.337 26.766", "Si -7.696 4.447 27.548", "Si -7.696 4.443 29.904", "Si -5.777 5.556 30.693", "Si -3.849 4.450 18.122", "Si -3.848 4.450 20.480", "Si -1.923 5.561 21.266", "Si -1.923 5.562 23.625", "Si 0.002 0.005 24.412", "Si 0.002 0.005 26.771", "Si -9.622 1.116 27.558", "Si -9.620 1.115 29.917", "Si -7.696 2.226 30.705", "Si -9.623 1.116 18.121", "Si -9.623 1.116 20.479", "Si -7.698 2.227 21.265", "Si -7.697 2.227 23.623", "Si -5.772 3.337 24.409", "Si -5.771 3.337 26.766", "Si -3.847 4.449 27.555", "Si -3.848 4.450 29.913", "Si -1.921 5.567 30.690", "Si 0.001 4.450 18.122", "Si 0.001 4.450 20.480", "Si -9.623 5.561 21.267", "Si -9.622 5.561 23.625", "Si -7.697 0.005 24.411", "Si -7.697 0.005 26.770", "Si -5.772 1.116 27.558", "Si -5.772 1.115 29.917", "Si -3.848 2.228 30.706", "Si -5.786 5.553 33.050", "Si -3.861 6.666 33.813", "Si -4.044 6.598 36.144", "Sb -1.919 1.103 37.076", "Si -1.921 5.568 33.047", "Si 0.018 6.666 33.812", "Si -11.345 6.597 36.143", "Si -9.566 1.130 37.132", "Si -3.856 2.233 33.068", "Si -1.921 3.349 33.821", "Si -1.921 3.554 36.149", "Si 0.040 4.457 37.132", "Y -11.469 0.004 39.285", "Y -3.920 0.004 39.285", "Y -1.920 3.385 39.279", "Si -9.342 1.272 41.311", "Si -6.045 1.273 41.311", "Si -1.920 0.777 41.285", "Si -3.841 2.217 41.220", "Si -11.546 2.215 41.222", "Y -11.435 0.062 43.347", "Y -3.952 0.063 43.347", "Y -1.919 3.210 43.349", "Si -11.536 2.233 33.068", "Si -9.613 3.338 33.857", "Si -9.599 3.332 36.204", "Si -7.695 4.445 37.117", "Si -7.696 2.224 33.066", "Si -5.778 3.337 33.857", "Si -5.791 3.333 36.204", "Si -3.880 4.457 37.132", "Si -9.606 5.553 33.049", "Si -7.696 0.005 33.854", "Si -7.694 -0.013 36.203", "Si -5.823 1.130 37.131", "Y -5.749 3.348 39.263", "Y -9.640 3.348 39.263", "Y -7.694 6.625 39.262", "Si -3.591 4.602 41.319", "Si -0.247 4.601 41.319", "Si -7.693 4.103 41.311", "Si -9.602 5.548 41.239", "Si -5.785 5.549 41.239", "Y -5.662 3.390 43.353", "Y -9.724 3.389 43.353", "Y -7.693 6.544 43.360", "Si -3.567 4.604 45.428", "Si -0.270 4.603 45.428", "Si -7.692 4.133 45.438", "Si -9.621 5.551 45.424", "Si -5.765 5.552 45.424", "Y -5.666 3.388 47.500", "Y -9.719 3.388 47.500", "Y -7.692 6.552 47.497", "Si -3.563 4.605 49.576", "Si -0.272 4.605 49.576", "Si -7.692 4.118 49.580", "Si -9.618 5.551 49.599", "Si -5.766 5.551 49.599", "Y -5.673 3.384 51.653", "Y -9.710 3.384 51.653", "Y -7.692 6.556 51.653", "Si -3.569 4.599 53.726", "Si -0.265 4.599 53.726", "Si -7.692 4.126 53.726", "Si -9.617 5.553 53.726", "Si -5.767 5.553 53.726", "Si -9.347 1.266 45.431", "Si -6.039 1.267 45.432", "Si -1.919 0.801 45.435", "Si -3.844 2.221 45.422", "Si -11.542 2.221 45.422", "Y -11.443 0.054 47.499", "Y -3.942 0.054 47.499", "Y -1.918 3.217 47.496", "Si -9.338 1.271 49.577", "Si -6.047 1.271 49.577", "Si -1.918 0.783 49.581", "Si -3.843 2.217 49.600", "Si -11.541 2.217 49.600", "Y -11.447 0.050 51.653", "Y -3.936 0.050 51.653", "Y -1.917 3.222 51.653", "Si -9.344 1.265 53.726", "Si -6.040 1.265 53.726", "Si -1.917 0.792 53.726", "Si -3.842 2.219 53.726", "Si -11.541 2.219 53.726"]}, "notes_on_the_results": {"warnings": ["In r²SCAN the Fermi level of the doped cell lies at or past a band edge of Si. Carriers then limit the shift, which depends on the method's gap and the slab's thickness.", "In r²SCAN Sb lies lower inside Y₃Si₅ than on any site that was found at the interface.", "In r²SCAN the segregation energy from Y₃Si₅ changes by −0.25 eV at the lower density, so the main value isn't a lone dopant's.", "1 of the relaxed structures had rearranged the cell in a way that also lowers the clean one, and was set aside. So the clean structure isn't the lowest of its composition."]}, "run_times": ["r²SCAN relaxation in our DFT code, 23 runs (190 to 191 atoms): 154 to 415 s each on 16 vCPUs (AMD EPYC).", "search of the dopant's sites with the learned potential PET-MAD (190 atoms): 665 s on 16 vCPUs (AMD EPYC).", "r²SCAN single point in our DFT code, 27 runs (2 to 191 atoms): 3 to 630 s each on 16 vCPUs (AMD EPYC, Intel Xeon).", "HSE06 single point in our DFT code, 6 runs (190 atoms): 221 to 493 s each on 60 vCPUs (AMD EPYC, Intel Xeon).", "HSE06 single point in our DFT code, 6 runs (190 atoms): 190 to 221 s each on 32 vCPUs (AMD EPYC).", "r²SCAN relaxation in our DFT code, 5 runs (380 atoms): 235 to 362 s each on 32 vCPUs (AMD EPYC, Intel Xeon).", "r²SCAN single point in our DFT code, 5 runs (380 atoms): 298 to 559 s each on 32 vCPUs (AMD EPYC).", "r²SCAN band edges of a bulk crystal in our DFT code, 2 runs (2 atoms): 5 s each on 16 vCPUs (AMD EPYC).", "HSE06 band edges of a bulk crystal in our DFT code (2 atoms): 7 s on 16 vCPUs (AMD EPYC)."]}